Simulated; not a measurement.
{"formula": "RbAgS4", "space_group": "P2_12_12_1", "property": "relaxed structure and formation energy", "method": {"name": "r²SCAN+rVV10", "program": "dft"}, "notes": ["A learned potential took the relaxation's first steps, and DFT finished it. No distortion of lower symmetry was looked for, except any that an order of spins or orbitals brings, so the crystal may be unstable against one.", "The hull is built from a list of measured and predicted phases of these elements, in the same method. Most of those were relaxed by a learned potential and then loosely by DFT, which in a few left the potential's cell as it was.", "In our tests the cohesive energies of 22 transition metals missed by 0.4 eV per atom on average, and a compound carries its elements' errors in proportion.", "A label such as S1 counts that element's sites, in the structure's order.", "The formation energy is relative to bcc Rb, fcc Ag and orthorhombic S₈.", "Our list of phases has no other structure of this formula, so none was compared.", "r²SCAN+rVV10 puts Cu's and Ag's filled d levels too high, so such a compound's gap is typically 0.6 to 1.1 eV too narrow, and can close."], "values": {"formation_energy_eV_per_atom": -0.46, "energy_above_hull_meV_per_atom": 13, "cohesive_energy_eV_per_atom": 3.18, "band_gap_eV": 2.08, "gap_is_direct": true, "least_direct_gap_eV": 2.08, "density_g_per_cm3": 3.54, "volume_Å3_per_atom": 25.15, "magnetic_order": "none", "dimensions_of_bonding": 3, "is_polar": false, "nearest_neighbours_Å": {"S–S": 2.05, "Ag–S": 2.51, "Rb–S": 3.33}, "neighbours": {"Rb": "10 S at 3.33 to 3.76 Å and 2 Ag at 3.70 and 3.75 Å [1 more S at 3.91 Å]", "Ag": "5 S (4 at 2.51 to 2.69 and 1 at 3.14 Å) [1 more S at 3.43 Å]", "S1": "2 S at 2.05 and 2.09 Å (106° apart), 2 Ag at 3.14 and 3.43 Å and 2 Rb at 3.36 and 3.58 Å", "S2": "2 S at 2.09 Å (107° apart), 1 Ag at 2.69 Å and 2 Rb at 3.39 and 3.69 Å", "S3": "1 S at 2.09 Å, 2 Ag at 2.51 Å and 3 Rb (1 at 3.40, 1 at 3.75 and 1 at 3.76 Å)", "S4": "1 S at 2.05 Å, 1 Ag at 2.52 Å (S–S–Ag 96°) and 3 Rb (1 at 3.33, 1 at 3.47 and 1 at 3.53 Å)"}, "shortest_distances_of_other_pairs_Å": {"Ag–Ag": 3.72}, "lowest_mixture_of_other_formulas": [{"formula": "Rb2S5", "space_group": "P2_12_12_1", "share_of_atoms": 0.553, "formation_energy_eV_per_atom": -0.74, "structure_is_from": "the Materials Project"}, {"formula": "AgS2", "space_group": "Pa-3", "share_of_atoms": 0.368, "formation_energy_eV_per_atom": -0.093, "structure_is_by_analogy": true}, {"formula": "RbAg5S3", "space_group": "P-62c", "share_of_atoms": 0.079, "formation_energy_eV_per_atom": -0.38, "structure_is_from": "the Materials Project"}], "energy_above_that_mixture_meV_per_atom": 13}, "structure": {"cell": {"a": 5.502, "b": 8.521, "c": 12.874}, "sites": [["Rb", "4a", 0.1562, 0.0669, 0.3419], ["Ag", "4a", 0.0328, 0.1375, 0.0629], ["S", "4a", 0.064, 0.5697, 0.9144], ["S", "4a", 0.1207, 0.3676, 0.8252], ["S", "4a", 0.114, 0.6948, 0.6174], ["S", "4a", 0.2054, 0.8712, 0.1067]], "relaxed_in": "r²SCAN+rVV10", "before_relaxation": {"source": "a guess, made by putting other elements into another crystal's structure, and relaxing or resizing it with learned potentials", "space_group": "P2_12_12_1", "cell": {"a": 5.585, "b": 8.764, "c": 13.18}, "sites": [["Rb", "4a", 0.1598, 0.0773, 0.3421], ["Ag", "4a", 0.0244, 0.1422, 0.0626], ["S", "4a", 0.0513, 0.5593, 0.9149], ["S", "4a", 0.1124, 0.3621, 0.8294], ["S", "4a", 0.1191, 0.6927, 0.6164], ["S", "4a", 0.1987, 0.8819, 0.1074]]}}, "notes_on_the_results": {"notes": ["Through its 5 S, Ag shares corners with 2 Ag (Ag–S–Ag 96°). That count leaves out Rb.", "No moments survive from a start with parallel spins.", "The band gap is direct, at a point near k = (0.47, 0.04, 0.06). Here k is in the reciprocal axes of the conventional cell."], "on_the_method": {"known_error": "On compounds with a large volume per atom in our tests, it missed measured formation enthalpies by 0.06 eV per atom and volumes by 1.7% on average. Its competing phases and elements may have used any of our builds. Put on one zero, their energies agreed within 0.13 meV per atom in nine of ten, but about one magnetic run in fifty ended in another state."}}, "run_times": {"relaxation_and_ground_state": ["The learned potential PET-MAD, first guess at the structure, which DFT may not use (24 atoms): 10 s on 4 vCPUs (Intel Xeon).", "r²SCAN+rVV10 single point, 2 runs (24 atoms): 9 s (16 k-points, spin-polarised) and 21 s (60 k-points) on 16 vCPUs.", "r²SCAN+rVV10 relaxation (24 atoms, 16 k-points, 9 steps): 31 s on 16 vCPUs (Intel Xeon).", "r²SCAN+rVV10 single point with band energies, 2 runs (24 atoms, 16 k-points): 13 s (bands at 8 k-points) and 27 s (bands at 43 k-points) on 16 vCPUs (Intel Xeon).", "r²SCAN+rVV10 single point with band energies (24 atoms, 16 k-points, bands at 6 k-points): 34 s on 4 vCPUs (Intel Xeon).", "Together these used 30 vCPU-minutes."]}}